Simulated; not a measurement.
{"formula": "SrNi2TeO6", "space_group": "R3", "property": "band gap and magnetic moments under pressure", "method": {"name": "r²SCAN+U (U = 2.4 eV on Ni), from cells of slightly less and more volume with the shape and atoms relaxed, at 0 K", "program": "dft", "known_error": "In our tests of r²SCAN on nine mostly stiff crystals without moments, the gap's dE/d ln V was on average 1.0 eV from the measured one and its dE/dP 7 meV per GPa, though a soft crystal's error per GPa can be many times that, and those tests say nothing of a magnet's slopes."}, "notes": ["The slopes leave out spin–orbit coupling, which can change them.", "The remaining notes are on the crystal's structure and ground state.", "In our tests on oxides of divalent Mn or Ni, the gap in r²SCAN with a U was mostly too narrow, by up to 1.8 eV.", "r²SCAN+U can choose the wrong magnetic order, or give one to a crystal that really has none."], "structure": {"cell": {"a": 5.341, "c": 14.551}, "sites": [["Sr", "3a", 0, 0, 0], ["Ni", "3a", 0, 0, 0.2124], ["Ni", "3a", 0, 0, 0.7237], ["Te", "3a", 0, 0, 0.5262], ["O", "9b", 0.0016, 0.6808, 0.462], ["O", "9b", 0.1, 0.3633, 0.281]], "relaxed_in": "r²SCAN+U (U = 2.4 eV on Ni)", "starting_structure": "a calculated one from the Open Quantum Materials Database"}, "values": {"gap_slope_with_pressure_meV_per_GPa": 10.2, "gap_slope_with_log_volume_eV": -1.39, "least_direct_gap_slope_with_log_volume_eV": -1.62, "log_moment_slope_with_log_volume": 0.09, "hydrostatic_bulk_modulus_GPa": 137}, "ground_state": {"method": "r²SCAN+U", "program": "dft", "energy_above_hull_meV_per_atom": 67, "band_gap_eV": 2.63, "band_gap_with_spin_orbit_eV": 2.62, "magnetic_order": "ferrimagnetic"}, "notes_on_the_results": {"notes": ["With 2% less and more volume (steps of 0.02 in ln V), and the shape and atoms relaxed, in the same magnetic order, the pressure changes by +2.85 and −2.62 GPa, which is a bulk modulus of 137 GPa. Each 1% of volume changes a by 0.29% and c by 0.42%.", "The r²SCAN+U gap changes by +25 meV when squeezed and by −31 meV when stretched, so dE/d ln V is −1.39 eV and dE/dP is 10.2 meV per GPa.", "The least direct gap changes by +30 meV when squeezed and by −35 meV when stretched, so its dE/d ln V is −1.62 eV and its dE/dP is 11.8 meV per GPa.", "The integral of the spin density's size, which is 0.38 μB per atom, changes by −0.19% when squeezed and by +0.18% when stretched, so d ln m/d ln V is 0.09.", "The remaining notes are on the crystal's structure and ground state.", "The crystal lies 67 meV per atom above another structure of this formula, one from our own calculations in space group C2/m.", "Its opposed Ni moments are equal, as in an antiferromagnet, and it counts as ferrimagnetic only because no symmetry relates their sites."]}, "run_times": {"this_property": ["r²SCAN+U relaxation in a fixed cell, 5 runs (10 atoms, 7×7×7 k-mesh, spin-polarised): from 16 s (2 steps) to 32 s (5 steps) on 16 vCPUs (AMD EPYC), summing to 1.9 min.", "r²SCAN+U single point with band energies, 3 runs (10 atoms, 7×7×7 k-mesh, bands at 53 k-points, spin-polarised): 13 to 15 s each on 16 vCPUs (AMD EPYC), summing to 43 s.", "Together these used 42 vCPU-minutes."]}}